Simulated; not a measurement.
{"series": "SH on the dangling bonds in a stack of Al₂O₃ on As-terminated GaAs(001)", "what_changes": "the site", "about": "These values are gathered from the members' own records, and the series may have further members that aren't given here. A pair of members is compared in the methods that have both. The methods disagree on it if two put it in opposite orders, each by more than any stated margin, and it's otherwise too close to tell if one is within that margin. Signs are counted likewise. A percentage is null where the mean size is within the margin. Agreement between methods doesn't show that they're right.", "quantities": [{"quantity": "the binding energy against the free atoms or radicals, in eV, with the Fermi level at mid-gap in GaAs", "methods_and_checks": ["Plane-wave PAW DFT, with waves that fade out about a cutoff of 510 eV and end at 561, the one k-point (¼, ¼, ¼) and 0.01 eV of Gaussian smearing. The meta-GGA r²SCAN and the screened hybrid HSE06 each relaxed all the atoms, at a fixed lattice. The learned potential PET-MAD proposed the forms. Each defect is in its lowest held charge, and a group such as OH is whole unless a note says otherwise. A layer's band edges are calculated apart, in the same functional on a k-mesh, and lined up by the potential at its inner atoms. They are the bulk material's, and lack a thin layer's confinement, though a monolayer's are those of the lone sheet. A crystal's have r²SCAN's shift from spin–orbit coupling, which nothing else has, and a glass's lie in the tails of its bands. Against 10 measured activation energies of H₂'s reaction with dangling bonds and of the H's loss, with zero-point terms, HSE06 was 0.35 eV off on average (16% of their size). That missed our marks, but beat predicting no change between like cases. The others' mean misses were: HISS 0.36 eV (17%), r²SCAN 0.39 eV (18%). At the Si and Ge of a channel, its barriers counted from H₂ in the gas were on average 0.33 eV too low (21%), and its energies to free an H atom 0.48 eV too high (18%). Some of the measured barriers count from H₂ dissolved in the oxide, which could move that first error by 0.1 eV (6%) either way. Those are all in Si, SiGe, SiC or SiO₂, and no other material's, passivant's or step's energy was checked. r²SCAN's anharmonic X–H stretches were on average 2.6% from 12 measured ones, some of them on free surfaces. That failed our check, as it did no better between like cases than predicting no change. Against 10 measured levels of dangling bonds at Si and SiC under SiO₂, HSE06 was 0.58 eV off on average (28% of the gap). That failed our check, as it did no better between like cases than predicting no change. On Si its +1/0 levels were on average 0.31 eV too low (28%), and its 0/−1 levels 0.13 eV too high (12%). On SiC those of a C adatom over a second-layer C, which may not be the measured centre, were 2.01 eV too high (62%). Against 46 measured levels of main-group defects in bulk crystals, placed in the middle of such stacks' channels, HSE06 gave a value for 43, and was 0.13 eV off on average (7% of the gap). That missed our marks, but beat predicting no change between like cases. Against 24 measured levels of transition metals placed likewise, HSE06 was 0.18 eV off on average (13% of the gap). That passed our check. Against 9 measured levels in insulators, which are less surely assigned, HSE06 gave a value for 7, and was 0.54 eV off on average (8% of the insulator's calculated gap), mostly too low. That missed our marks, but beat predicting no change between like cases. Against 36 measured valence offsets at insulators, HSE06 was 0.73 eV off on average (36% of their size), mostly too low. That missed our marks, but beat predicting no change between like cases. HSE06's isotropic hyperfine couplings were a median of 22% from 9 measured ones. That missed our marks, but beat predicting no change between like cases. For Al₂O₃ on As-terminated GaAs(001), the HSE06 barrier for holes from GaAs into amorphous Al₂O₃, as a mean over its interfaces, is 1.01 eV (36%) over the median of 3 laboratories' measurements, which span 0.7 eV. For Al₂O₃ on As-terminated GaAs(001), the HSE06 barrier for electrons from the valence edge of GaAs into amorphous Al₂O₃, as a mean over its interfaces, is 1.87 eV (54%) under the median of 2 laboratories' measurements. On Al₂O₃ on As-terminated GaAs(001): Its faces' As was allowed to bond to the film's metal but not to O, which sets a large dipole. Eight As atoms there are threefold. In HSE06 the film's bands, and probably its defects' levels with them, lie 1.0 eV lower against the channel than on a cation-terminated (001) face, and the barrier for electrons is 0.4 eV in place of 1.4. Measured barriers are nearer the latter."], "members": [{"member": "a dangling bond on As, backed by two Ga and one Al, at H107, 1.0 Å into the GaAs from interface 2, the lower As-terminated (001) face of GaAs under Al₂O₃", "note": "At mid-gap HSE06 has the charge +1 when bare, and 0 with the passivant. The stack was built round an H atom at this site, so a larger passivant may have less room than one that was there as the insulator grew. In HSE06 the passivant isn't only a cap, as it also bonds to other atoms: in charge 0, Al184. Such a charge's energies aren't those of one bond.", "HSE06": 1.12, "HISS": 1.21, "r²SCAN": 1.42}, {"member": "a dangling bond on As, backed by two Ga, at H106, 0.7 Å into the GaAs from interface 1, the upper As-terminated (001) face of GaAs under Al₂O₃", "note": "At mid-gap HSE06 has the charge +1 when bare, and 0 with the passivant. The stack was built round an H atom at this site, so a larger passivant may have less room than one that was there as the insulator grew. In HSE06 the passivant isn't only a cap, as it also bonds to other atoms: in charge +2, Ga94. Such a charge's energies aren't those of one bond. In HSE06's charge 0 the passivant has left the defect's own atoms, and bonds to Al134. With the passivant: In HSE06's charge 0 every held start rebonded, so that the defect left the site at which it was made, or spread into the glass. A level to a charge that stayed includes that rearrangement, which needn't be undone when the carrier returns.", "HSE06": 2.11, "HISS": 2.18, "r²SCAN": 2.3}], "agreement": {"margin": 0.05, "all methods": {"on_each_member's_sign": {"agree": 2, "disagree": 0}, "on_each_pair's_order": {"agree": 1, "disagree": 0}}, "HISS against HSE06": {"on_each_member's_sign": {"agree": 2, "disagree": 0}, "on_each_pair's_order": {"agree": 1, "disagree": 0}, "mean_difference": 0.08, "mean_absolute_difference_as_percent_of_the_mean_size": 5.0, "mean_absolute_difference_in_changes_between_members_as_percent_of_their_mean_size": 2.0}, "r²SCAN against HSE06": {"on_each_member's_sign": {"agree": 2, "disagree": 0}, "on_each_pair's_order": {"agree": 1, "disagree": 0}, "mean_difference": 0.245, "mean_absolute_difference_as_percent_of_the_mean_size": 15.2, "mean_absolute_difference_in_changes_between_members_as_percent_of_their_mean_size": 11.1}}}, {"quantity": "the energy that passivation takes up, in eV, with atoms exchanged with their elements and the Fermi level at mid-gap in GaAs", "methods_and_checks": ["Plane-wave PAW DFT, with waves that fade out about a cutoff of 510 eV and end at 561, the one k-point (¼, ¼, ¼) and 0.01 eV of Gaussian smearing. The meta-GGA r²SCAN and the screened hybrid HSE06 each relaxed all the atoms, at a fixed lattice. The learned potential PET-MAD proposed the forms. Each defect is in its lowest held charge, and a group such as OH is whole unless a note says otherwise. A layer's band edges are calculated apart, in the same functional on a k-mesh, and lined up by the potential at its inner atoms. They are the bulk material's, and lack a thin layer's confinement, though a monolayer's are those of the lone sheet. A crystal's have r²SCAN's shift from spin–orbit coupling, which nothing else has, and a glass's lie in the tails of its bands. Against 10 measured activation energies of H₂'s reaction with dangling bonds and of the H's loss, with zero-point terms, HSE06 was 0.35 eV off on average (16% of their size). That missed our marks, but beat predicting no change between like cases. The others' mean misses were: HISS 0.36 eV (17%), r²SCAN 0.39 eV (18%). At the Si and Ge of a channel, its barriers counted from H₂ in the gas were on average 0.33 eV too low (21%), and its energies to free an H atom 0.48 eV too high (18%). Some of the measured barriers count from H₂ dissolved in the oxide, which could move that first error by 0.1 eV (6%) either way. Those are all in Si, SiGe, SiC or SiO₂, and no other material's, passivant's or step's energy was checked. r²SCAN's anharmonic X–H stretches were on average 2.6% from 12 measured ones, some of them on free surfaces. That failed our check, as it did no better between like cases than predicting no change. Against 10 measured levels of dangling bonds at Si and SiC under SiO₂, HSE06 was 0.58 eV off on average (28% of the gap). That failed our check, as it did no better between like cases than predicting no change. On Si its +1/0 levels were on average 0.31 eV too low (28%), and its 0/−1 levels 0.13 eV too high (12%). On SiC those of a C adatom over a second-layer C, which may not be the measured centre, were 2.01 eV too high (62%). Against 46 measured levels of main-group defects in bulk crystals, placed in the middle of such stacks' channels, HSE06 gave a value for 43, and was 0.13 eV off on average (7% of the gap). That missed our marks, but beat predicting no change between like cases. Against 24 measured levels of transition metals placed likewise, HSE06 was 0.18 eV off on average (13% of the gap). That passed our check. Against 9 measured levels in insulators, which are less surely assigned, HSE06 gave a value for 7, and was 0.54 eV off on average (8% of the insulator's calculated gap), mostly too low. That missed our marks, but beat predicting no change between like cases. Against 36 measured valence offsets at insulators, HSE06 was 0.73 eV off on average (36% of their size), mostly too low. That missed our marks, but beat predicting no change between like cases. HSE06's isotropic hyperfine couplings were a median of 22% from 9 measured ones. That missed our marks, but beat predicting no change between like cases. For Al₂O₃ on As-terminated GaAs(001), the HSE06 barrier for holes from GaAs into amorphous Al₂O₃, as a mean over its interfaces, is 1.01 eV (36%) over the median of 3 laboratories' measurements, which span 0.7 eV. For Al₂O₃ on As-terminated GaAs(001), the HSE06 barrier for electrons from the valence edge of GaAs into amorphous Al₂O₃, as a mean over its interfaces, is 1.87 eV (54%) under the median of 2 laboratories' measurements. On Al₂O₃ on As-terminated GaAs(001): Its faces' As was allowed to bond to the film's metal but not to O, which sets a large dipole. Eight As atoms there are threefold. In HSE06 the film's bands, and probably its defects' levels with them, lie 1.0 eV lower against the channel than on a cation-terminated (001) face, and the barrier for electrons is 0.4 eV in place of 1.4. Measured barriers are nearer the latter."], "members": [{"member": "a dangling bond on As, backed by two Ga and one Al, at H107, 1.0 Å into the GaAs from interface 2, the lower As-terminated (001) face of GaAs under Al₂O₃", "note": "At mid-gap HSE06 has the charge +1 when bare, and 0 with the passivant. The stack was built round an H atom at this site, so a larger passivant may have less room than one that was there as the insulator grew. In HSE06 the passivant isn't only a cap, as it also bonds to other atoms: in charge 0, Al184. Such a charge's energies aren't those of one bond.", "HSE06": 0.22, "HISS": 0.02, "r²SCAN": 0.02}, {"member": "a dangling bond on As, backed by two Ga, at H106, 0.7 Å into the GaAs from interface 1, the upper As-terminated (001) face of GaAs under Al₂O₃", "note": "At mid-gap HSE06 has the charge +1 when bare, and 0 with the passivant. The stack was built round an H atom at this site, so a larger passivant may have less room than one that was there as the insulator grew. In HSE06 the passivant isn't only a cap, as it also bonds to other atoms: in charge +2, Ga94. Such a charge's energies aren't those of one bond. In HSE06's charge 0 the passivant has left the defect's own atoms, and bonds to Al134. With the passivant: In HSE06's charge 0 every held start rebonded, so that the defect left the site at which it was made, or spread into the glass. A level to a charge that stayed includes that rearrangement, which needn't be undone when the carrier returns.", "HSE06": -0.76, "HISS": -0.94, "r²SCAN": -0.86}], "agreement": {"margin": 0.05, "all methods": {"on_each_member's_sign": {"agree": 1, "disagree": 0, "too_close_to_tell": 1}, "on_each_pair's_order": {"agree": 1, "disagree": 0}}, "HISS against HSE06": {"on_each_member's_sign": {"agree": 1, "disagree": 0, "too_close_to_tell": 1}, "on_each_pair's_order": {"agree": 1, "disagree": 0}, "mean_difference": -0.19, "mean_absolute_difference_as_percent_of_the_mean_size": 38.8, "mean_absolute_difference_in_changes_between_members_as_percent_of_their_mean_size": 2.0}, "r²SCAN against HSE06": {"on_each_member's_sign": {"agree": 1, "disagree": 0, "too_close_to_tell": 1}, "on_each_pair's_order": {"agree": 1, "disagree": 0}, "mean_difference": -0.15, "mean_absolute_difference_as_percent_of_the_mean_size": 30.6, "mean_absolute_difference_in_changes_between_members_as_percent_of_their_mean_size": 10.2}}}]}